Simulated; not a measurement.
{"material": "amorphous Si₃₅Ge₃₁Se₃₄", "family": "infrared chalcogenide glasses", "design": {"base": "Se", "second": "Ge", "second_percent": 31, "third": "Si", "third_percent": 35, "fourth": null, "fourth_percent": 0}, "nominal_atomic_percent": {"Ge": 31.0, "Se": 34.0, "Si": 35.0}, "method": "One cell of this glass, which learned potentials quenched from the melt and DFT then relaxed. One cell's values scatter about the glass's. The melts were cooled under a load, which was chosen to bring six trial glasses near their measured densities. So fast a quench leaves more disorder than a real glass has, and the composition may really crystallise or unmix. VASP then calculated the cells in r²SCAN+rVV10 at one k-point, without spin. A cell counts as relaxed if no force is over 0.15 eV/Å. A learned potential proposes how the ions follow a strain or a field, and directions in which it slides are pinned. That can leave one cell's modulus a fifth too high. The moduli are Voigt's averages, an upper bound. Neighbours are counted within 0.4 Å of the sum of their covalent radii but not across four-membered rings, and their means are over the atoms. The mean bond length averages each kind of bond's median. The formation energy is from the elements' crystals and molecules, whose runs had their own cutoff and k-meshes, with no correction. The electrons' responses are plain r²SCAN's. The spectrum is of independent electrons on a finer mesh, with the empty bands raised by HSE06's shift. Tauc's line is fitted where α is 100,000 to 400,000 per cm. The index is at 1550 nm, from that spectrum alone. The index leaves out the defects' absorption, below the Tauc gap or under 0.25 eV in r²SCAN. A nearly gapless cell's index can be a fifth from the others'.", "check_against_measurements": {"summary": "Against measurements on chalcogenide films and glasses, this method's mean error, and its root-mean-square error in a change, were: density 3% low and 4% (32 cases, and 1 with no value); Young's modulus 14% low and 20% (32 cases); index 7% high and 11% (18 cases); dielectric constant κ 4% high and 24% (8 cases, and 2 with no value); Tauc gap 22% low and 29% (27 cases). Over amorphous materials of all sorts, they were 1% high and 2% for 50 bond lengths, and 1% high and 13% for 53 coordination numbers. Between like materials the Tauc gap did no better than predicting no change. There were too few cases to judge dielectric constant κ. No formation energy or thermal conductivity was compared.", "properties": {"density": {"bar": "met", "least_change_taken_as_resolved": "10%"}, "Young's modulus": {"bar": "missed, with an error in a change of 20%, against a bar of 13% and 44% for predicting no change", "least_change_taken_as_resolved": "22%"}, "refractive index": {"bar": "missed, with an error in a change of 11%, against a bar of 3.5% and 22% for predicting no change", "least_change_taken_as_resolved": "13%"}, "mean bond length": {"bar": "missed, with an error in a change of 2.7% among films, against a bar of 2% and 22% for predicting no change", "least_change_taken_as_resolved": "4%"}, "mean coordination number": {"bar": "missed, with an error in a change of 13% (15% among films), against a bar of 10% and 69% for predicting no change", "least_change_taken_as_resolved": "17%"}}, "failed": {"Tauc gap, between like materials": "an error in a change of 29%, against a bar of 9% and 24% for predicting no change"}}, "atoms_in_the_cell": {"Ge": 31, "Se": 34, "Si": 35}, "density_g_per_cm3": 3.927, "youngs_modulus_gpa": 53.469, "mean_coordination": 3.26, "mean_bond_length_angstrom": 2.39, "formation_energy_ev_per_atom": -0.067, "static_dielectric_constant": 12.457, "refractive_index": 3.329, "tauc_gap_ev": 1.169, "bulk_modulus_gpa": 33.333, "shear_modulus_gpa": 21.688, "electronic_dielectric_constant": 9.995, "hse06_gap_between_levels_at_gamma_ev": 1.16, "failures": [], "structure_from_the_learned_potential": {"cubic_cell_side_angstrom": 13.571, "positions_angstrom": {"Ge": [[2.546, 3.82, 8.035], [8.317, 5.996, 10.847], [1.138, 4.311, 6.115], [12.479, 3.135, 6.052], [3.026, 13.302, 3.893], [8.82, 4.886, 5.425], [6.32, 9.079, 9.181], [4.79, 2.96, 7.323], [1.173, 6.942, 3.595], [11.329, 5.008, 4.854], [7.187, 0.295, 12.509], [13.411, 4.964, 10.566], [4.992, 11.407, 6.704], [3.371, 6.108, 8.732], [7.876, 5.894, 8.39], [5.591, 4.993, 8.513], [8.948, 12.755, 0.186], [6.673, 7.828, 11.272], [1.194, 2.99, 9.911], [5.456, 7.883, 5.556], [3.758, 13.188, 13.324], [7.877, 9.038, 13.024], [3.84, 12.01, 1.972], [1.428, 1.613, 3.453], [2.918, 6.181, 11.161], [0.687, 6.879, 11.978], [2.44, 3.708, 4.152], [10.139, 7.71, 13.215], [10.494, 1.766, 2.704], [10.956, 0.735, 0.428], [0.867, 5.257, 0.368]], "Se": [[12.916, 7.655, 6.622], [5.121, 0.887, 4.238], [5.574, 1.284, 0.283], [5.717, 3.888, 10.657], [11.534, 1.219, 8.863], [12.67, 1.377, 4.162], [11.225, 8.221, 2.901], [9.818, 4.072, 3.084], [0.579, 12.77, 10.949], [1.675, 13.345, 7.41], [10.331, 7.421, 10.833], [12.25, 5.099, 1.284], [7.614, 7.515, 2.772], [4.401, 0.08, 9.895], [8.646, 12.61, 6.244], [5.05, 11.082, 12.554], [12.744, 10.741, 8.389], [2.69, 3.002, 11.756], [9.499, 11.313, 10.136], [6.331, 4.181, 3.878], [11.309, 3.926, 11.608], [8.881, 2.61, 6.358], [12.28, 11.191, 4.921], [9.235, 8.833, 6.445], [2.648, 10.283, 9.794], [8.285, 0.956, 3.233], [11.477, 9.956, 12.725], [9.41, 10.816, 3.282], [5.54, 5.295, 0.221], [12.96, 13.1, 0.983], [2.079, 1.655, 1.163], [8.672, 1.78, 11.403], [12.152, 5.133, 8.483], [1.126, 10.102, 13.426]], "Si": [[13.22, 1.191, 10.396], [5.984, 11.134, 2.654], [4.201, 9.662, 8.212], [2.313, 5.331, 2.348], [0.943, 2.979, 13.274], [13.469, 9.876, 6.39], [8.028, 12.395, 2.382], [1.443, 9.264, 3.399], [3.281, 8.038, 6.706], [6.822, 12.649, 7.624], [2.086, 9.875, 5.587], [4.613, 3.01, 4.915], [5.929, 1.101, 8.481], [1.108, 11.768, 8.961], [5.982, 10.192, 4.872], [7.283, 7.903, 7.251], [7.275, 11.272, 9.482], [10.91, 3.403, 9.291], [12.475, 6.337, 3.207], [1.348, 6.695, 5.942], [9.307, 10.856, 12.379], [5.802, 6.441, 3.669], [2.687, 9.961, 1.554], [7.296, 2.519, 9.771], [8.275, 10.552, 5.277], [12.426, 2.031, 12.449], [8.768, 3.665, 8.361], [4.329, 6.324, 1.884], [5.987, 12.423, 11.027], [4.305, 8.385, 0.828], [6.494, 9.131, 1.433], [12.775, 10.847, 0.903], [12.768, 9.895, 3.082], [4.754, 7.043, 12.477], [2.874, 12.058, 5.916]]}}, "structure_relaxed_by_dft": {"cubic_cell_side_angstrom": 13.578, "positions_angstrom": {"Ge": [[2.538, 3.849, 8.055], [8.298, 6.153, 10.816], [1.125, 4.346, 6.125], [12.483, 3.139, 6.084], [3.027, 13.343, 3.912], [8.833, 5.014, 5.599], [6.299, 9.135, 9.169], [4.768, 2.951, 7.353], [1.167, 6.964, 3.618], [11.304, 5.001, 4.877], [7.244, 0.309, 12.557], [13.451, 4.954, 10.556], [4.99, 11.445, 6.7], [3.331, 6.127, 8.802], [7.835, 5.864, 8.376], [5.54, 4.979, 8.607], [9.004, 12.781, 0.215], [6.575, 7.864, 11.265], [1.215, 2.948, 9.9], [5.475, 7.942, 5.522], [3.838, 13.364, 13.447], [7.288, 9.583, 12.88], [3.826, 12.029, 1.999], [1.428, 1.602, 3.413], [2.874, 6.095, 11.189], [0.674, 6.867, 12.03], [2.429, 3.711, 4.17], [10.154, 6.563, 12.519], [10.576, 1.818, 2.668], [11.02, 0.734, 0.434], [0.903, 5.225, 0.412]], "Se": [[12.973, 7.698, 6.686], [5.149, 0.916, 4.195], [5.749, 1.248, 0.511], [5.812, 3.906, 10.764], [11.556, 1.179, 8.897], [12.632, 1.396, 4.176], [11.237, 8.171, 2.802], [9.837, 4.061, 3.137], [0.559, 12.746, 10.992], [1.718, 13.416, 7.453], [10.297, 7.688, 10.468], [12.323, 4.934, 1.396], [7.619, 7.489, 2.61], [4.44, 0.108, 9.97], [8.738, 12.562, 6.332], [5.178, 10.963, 12.527], [12.756, 10.834, 8.357], [2.738, 3.031, 11.758], [9.517, 11.331, 10.181], [6.381, 4.227, 3.938], [11.336, 3.9, 11.606], [8.867, 2.639, 6.363], [12.244, 11.176, 4.898], [9.238, 8.713, 6.351], [2.665, 10.307, 9.805], [8.445, 0.929, 3.372], [11.328, 9.782, 12.885], [9.369, 10.773, 3.228], [5.476, 5.289, 0.217], [13.024, 13.069, 0.936], [2.171, 1.609, 1.121], [8.728, 1.722, 11.35], [12.129, 5.135, 8.491], [1.064, 10.085, 13.417]], "Si": [[13.246, 1.17, 10.429], [5.988, 11.194, 2.692], [4.17, 9.673, 8.181], [2.322, 5.336, 2.375], [1.002, 2.965, 13.278], [13.486, 9.92, 6.377], [8.045, 12.441, 2.406], [1.396, 9.298, 3.376], [3.27, 8.155, 6.603], [6.846, 12.653, 7.626], [2.076, 9.951, 5.529], [4.639, 3.035, 4.917], [5.95, 1.092, 8.478], [1.128, 11.804, 8.974], [6.032, 10.25, 4.882], [7.269, 7.931, 7.267], [7.309, 11.318, 9.5], [10.935, 3.373, 9.292], [12.478, 6.317, 3.244], [1.389, 6.732, 5.963], [9.331, 10.865, 12.435], [5.814, 6.47, 3.658], [2.629, 9.993, 1.535], [7.299, 2.509, 9.783], [8.327, 10.542, 5.285], [12.485, 2.023, 12.493], [8.78, 3.643, 8.385], [4.316, 6.327, 1.912], [6.063, 12.474, 11.057], [4.232, 8.386, 0.869], [6.393, 9.15, 1.505], [12.691, 10.823, 0.879], [12.728, 9.891, 3.053], [4.66, 7.058, 12.501], [2.863, 12.122, 5.925]]}}, "run_times": ["melt and quench on a learned NEP in LAMMPS, and an anneal on PET-MAD-S 1.6, 6 runs (100 atoms): 924 to 1,004 s each on 4 vCPUs (Intel Xeon).", "r²SCAN+rVV10 relaxation in VASP, 6 runs (100 atoms): 297 to 958 s each on 16 vCPUs (AMD EPYC, Intel Xeon).", "r²SCAN response to a field in VASP, 3 runs (100 atoms): 1,012 to 1,735 s each on 16 vCPUs (AMD EPYC, Intel Xeon).", "r²SCAN+rVV10 force constants in VASP, 3 runs (100 atoms): 382 to 857 s each on 16 vCPUs (AMD EPYC, Intel Xeon).", "r²SCAN+rVV10 elastic constants in VASP, 6 runs (100 atoms): 607 to 812 s each on 16 vCPUs (AMD EPYC, Intel Xeon).", "HSE06 levels in VASP, 4 runs (100 atoms): 109 to 154 s each on 16 vCPUs (AMD EPYC, Intel Xeon).", "r²SCAN optical spectrum in VASP, 4 runs (100 atoms): 323 to 518 s each on 16 vCPUs (AMD EPYC, Intel Xeon).", "r²SCAN response to a field in VASP, with no result: 64 s on 16 vCPUs (Intel Xeon)."]}